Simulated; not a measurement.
{"formula": "Tl2HgBr2Cl2", "space_group": "C2/m", "property": "relaxed structure and formation energy", "method": {"name": "r²SCAN+rVV10", "program": "our DFT code"}, "notes": ["A learned potential took the relaxation's first steps, and DFT finished it. No distortion of lower symmetry was looked for, except any that an order of spins or orbitals brings, so the crystal may be unstable against one.", "The values with spin–orbit coupling rest on a further run, with no atom moved. All the others leave it out. In our tests on six compounds, our DFT code and VASP differed by 0.01 eV per atom on average in the coupling's effect on the formation energy.", "The hull is built from a list of measured and predicted phases of these elements, in the same method. Most of those were relaxed by a learned potential and then loosely by DFT, which in a few left the potential's cell as it was.", "Without spin–orbit coupling, which lowers free atoms of Tl, Pb, Bi and Po, the cohesive energy is too high.", "Our list of phases has no other structure of this formula, so none was compared.", "Without spin–orbit coupling, the gap in r²SCAN+rVV10 of a halide of Tl or Pb is typically about 10% too narrow."], "values": {"formation_energy_eV_per_atom": -0.901, "energy_above_hull_meV_per_atom": 39, "cohesive_energy_eV_per_atom": 2.48, "band_gap_eV": 1.96, "gap_is_direct": false, "least_direct_gap_eV": 2.0, "density_g_per_cm3": 6.46, "volume_Å3_per_atom": 30.84, "magnetic_order": "none", "formation_energy_with_spin_orbit_eV_per_atom": -0.846, "band_gap_with_spin_orbit_eV": 1.88, "least_direct_gap_with_spin_orbit_eV": 1.93, "dimensions_of_bonding": 3, "is_polar": false, "nearest_neighbours_Å": {"Hg–Cl": 2.58, "Hg–Br": 2.88, "Tl–Cl": 3.04}, "neighbours": {"Tl": "3 Cl (2 at 3.04 and 1 at 3.16 Å) and 4 Br (2 at 3.47 and 2 at 3.48 Å)", "Hg": "2 Cl at 2.58 Å (180° apart) and 4 Br at 2.88 Å [HgCl₂Br₄ octahedron, angles 86 to 94°]", "Br": "2 Hg at 2.88 Å (94° apart) and 4 Tl (2 at 3.47 and 2 at 3.48 Å)", "Cl": "1 Hg at 2.58 Å and 3 Tl (2 at 3.04 and 1 at 3.16 Å)"}, "shortest_distances_of_other_pairs_Å": {"Tl–Tl": 4.0}, "lowest_mixture_of_other_formulas": [{"formula": "Tl4HgBr6", "space_group": "P4/mnc", "share_of_atoms": 0.524, "formation_energy_eV_per_atom": -0.865, "structure_is_from": "the Materials Project"}, {"formula": "TlHgCl3", "space_group": "Pnma", "share_of_atoms": 0.476, "formation_energy_eV_per_atom": -1.022, "structure_is_from": "the Materials Project"}], "energy_above_that_mixture_meV_per_atom": 39}, "structure": {"cell": {"a": 15.531, "b": 4.215, "c": 7.638, "beta": 120.31}, "sites": [["Tl", "4i", 0.1473, 0, 0.6115], ["Hg", "2a", 0, 0, 0], ["Br", "4i", 0.4782, 0, 0.231], ["Cl", "4i", 0.19, 0, 0.2485]], "relaxed_in": "r²SCAN+rVV10", "before_relaxation": {"source": "a calculated one from the Alexandria database", "space_group": "C2/m", "cell": {"a": 15.829, "b": 4.274, "c": 7.854, "beta": 119.23}, "sites": [["Tl", "4i", 0.1506, 0, 0.6069], ["Hg", "2a", 0, 0, 0], ["Br", "4i", 0.478, 0, 0.227], ["Cl", "4i", 0.1899, 0, 0.2468]]}}, "notes_on_the_results": {"notes": ["Through its 4 Br and 3 Cl, Tl shares faces with 3 Tl and 1 Hg, edges with 4 Tl and 1 Hg, and corners with 6 Hg. Through its 4 Br and 2 Cl, Hg shares faces with 2 Tl, edges with 2 Tl and 2 Hg, and corners with 12 Tl.", "The formation energy is relative to hcp Tl, solid Hg, solid Br₂ and Cl₂ molecules.", "No moments survive from a start with parallel spins.", "The band gap is indirect, from the zone-boundary point k = (1, 0, 0) to a point near k = (0, 0.34, 0). The least direct gap lies at the zone-boundary point k = (1, 0, 0). Here k is in the reciprocal axes of the conventional cell."], "on_the_method": {"known_error": "On compounds with a large volume per atom in our tests, it missed measured formation enthalpies by 0.06 eV per atom and volumes by 1.7% on average. Its competing phases and elements may have used any of our builds. Put on one zero, their energies agreed within 0.13 meV per atom in nine of ten, but about one magnetic run in fifty ended in another state."}}, "run_times": {"relaxation_and_ground_state": ["The learned potential PET-MAD, first guess at the structure, which DFT may not use (7 atoms): 14 s on 4 vCPUs (AMD EPYC).", "Our DFT code, r²SCAN+rVV10 single point, 2 runs (7 atoms): 7 s (36 k-points) and 14 s (48 k-points, spin-polarised) on 4 vCPUs (Intel Xeon).", "Our DFT code, r²SCAN+rVV10 relaxation (7 atoms, 48 k-points, 11 steps): 37 s on 4 vCPUs (Intel Xeon).", "Our DFT code, r²SCAN+rVV10 relaxation (7 atoms, 200 k-points, 2 steps): 9 s on 16 vCPUs (Intel Xeon).", "Our DFT code, r²SCAN+rVV10 single point with band energies (7 atoms, 48 k-points, bands at 91 k-points): 7 s on 16 vCPUs (Intel Xeon).", "Our DFT code, r²SCAN+rVV10 single point with band energies, 2 runs (7 atoms, 48 k-points): 9 s (bands at 13 k-points) and 11 s (bands at 15 k-points) on 4 vCPUs (Intel Xeon).", "Our DFT code, r²SCAN+rVV10+SOC single point with band energies (7 atoms, 36 k-points, bands at 12 k-points): 8 s on 16 vCPUs (AMD EPYC).", "Together these used 13 vCPU-minutes."]}}